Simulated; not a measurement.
{"formula": "ScMn5Pt6", "space_group": "Cmmm", "property": "orbital make-up of the electronic states", "method": {"name": "r²SCAN, with Löwdin's projections of the states", "program": "our DFT code", "known_error": "In our tests on 61 crystals, our DFT code and VASP agreed within 0.05 eV on a centre and 1 point on a share nine times in ten, but another choice of orbitals often changes a share by 10 to 60% of itself, and typically moves a centre by 0.1 eV, or by 0.3 for an early metal's d and 0.7 for a metal's p."}, "notes": ["Our DFT code projects the states on free atoms' orbitals, made orthogonal by Löwdin's method, and our own script averages over energy, so counts and shares are approximate.", "A shell's centre is the mean energy of the middle 80% of its filled states, over all its element's atoms, and its marks are the means around their 10% and 90% points. Its count includes its share of the bonds, so a formally empty shell has one too.", "Energies are from the Fermi level, and states are counted down to −12 eV, or −17 for Sc 3d. A shell may have gaps between its marks, so its centre is a mean and needn't be a level. Weight in a distant band can pull a mark far out, and the centre too.", "Densities of states are of both spins, and are converged to about 5%, except beside narrow peaks and in dips. Those at the Fermi level are averaged over about 0.1 eV, so beside a steep edge they take in its tail.", "The rest of the states lies in shells that aren't named, such as most elements' outer s, or in no orbital, as between the atoms. Most metals' empty p shells aren't projected on, so their neighbours' counts and shares take in part of that weight.", "The d shell of Sc is wide enough to take in part of the neighbours' states, so its weight in the filled states and at the Fermi level can be too high.", "These states are calculated without spin–orbit coupling, which would split Pt 5d.", "The remaining notes are on the crystal's structure and ground state.", "r²SCAN can give a metal moments that are too large, or that the real one lacks, and can choose the wrong order.", "r²SCAN's large moments on Mn made several metals' volumes over 5% too large in our tests."], "values": {"filled_shells": {"Sc 3d": {"electrons_per_atom": 1.9, "centre_eV": -3.36, "lower_mark_eV": -6.0, "upper_mark_eV": -0.6}, "Mn 3d": {"electrons_per_atom": 5.5, "centre_eV": -3.65, "lower_mark_eV": -5.6, "upper_mark_eV": -1.8}, "Pt 5d": {"electrons_per_atom": 9.1, "centre_eV": -3.92, "lower_mark_eV": -5.8, "upper_mark_eV": -1.9}}, "states_at_the_fermi_level_per_eV_per_atom": 0.25, "mean_states_per_eV_per_atom_in_ranges_from_the_fermi_level": {"−1.5 to 0 eV": 0.43, "−0.3 to 0 eV": 0.24, "0 to 0.3 eV": 0.31, "0 to 1.5 eV": 0.84}, "shares_at_the_fermi_level_percent": {"Mn 3d": 27, "Pt 5d": 22, "Sc 3d": 15, "the rest": 36}, "states_at_the_fermi_level_per_eV_per_atom_of_its_element": {"Sc 3d": 0.46, "Mn 3d": 0.16, "Pt 5d": 0.11}}, "structure": {"cell": {"a": 4.053, "b": 12.219, "c": 7.346}, "sites": [["Sc", "2a", 0, 0, 0], ["Mn", "2d", 0, 0, 0.5], ["Mn", "4i", 0, 0.3272, 0], ["Mn", "4j", 0, 0.3352, 0.5], ["Pt", "4l", 0, 0.5, 0.2515], ["Pt", "8n", 0, 0.1688, 0.2534]], "relaxed_in": "r²SCAN", "starting_structure": "a calculated one from the Alexandria database"}, "ground_state": {"method": "r²SCAN", "program": "our DFT code", "energy_above_hull_meV_per_atom": 21, "magnetic_order": "antiferromagnetic"}, "notes_on_the_results": {"notes": ["Within 1.5 eV of the Fermi level the density of states, per eV and atom and averaged over about 0.1 eV, is highest (1.63) at +1.05 eV. Within 1.5 eV of the Fermi level it is lowest (0.22) at −0.50 eV."]}, "run_times": {"this_property": ["Our DFT code, r²SCAN single point with density of states (24 atoms, 135 k-points, 864-point k-mesh for the density of states, spin-polarised): 4.0 min on 16 vCPUs (Intel Xeon)."]}}